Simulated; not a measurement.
{"formula": "ScMg2Cu9", "space_group": "R-3m", "property": "plasma frequency and Fermi velocity", "method": {"name": "r²SCAN", "program": "The DFT code and BoltzTraP2 26.3.1", "known_error": "In our tests on 28 metals, its plasma frequencies missed the measured ones by 13% in the median and were mostly too high, most of all in the magnets Fe and FeSn, at 1.7 and 2.6 times the measured."}, "notes": ["BoltzTraP2 interpolated the bands from 6944 irreducible k-points. The sums over the Fermi surface are at 300 K, without spin–orbit coupling. The plasma frequency is Drude's, unscreened. All electrons are taken to have one mean free path λ, which isn't calculated. Correlations that make electrons heavier are left out."], "structure": {"cell": {"a": 4.89, "c": 24.001}, "sites": [["Sc", "3a", 0, 0, 0], ["Mg", "6c", 0, 0, 0.1436], ["Cu", "3b", 0, 0, 0.5], ["Cu", "6c", 0, 0, 0.3332], ["Cu", "18h", 0.1656, 0.8344, 0.2495]], "relaxed_in": "r²SCAN", "starting_structure": "a calculated one, made by putting other elements into a structure from the Materials Project or the Crystallography Open Database and relaxing it with the learned potential PET-OMat"}, "values": {"plasma_frequency_eV": 5.39, "rms_fermi_velocity_1e5_m_per_s": 5.76, "resistivity_times_mean_free_path_1e-16_ohm_m2": 10.7, "lowest_plasma_frequency_eV": 4.51, "highest_plasma_frequency_eV": 6.83, "resistivity_times_mean_free_path_along_best_axis_1e-16_ohm_m2": 7.1, "resistivity_times_mean_free_path_along_worst_axis_1e-16_ohm_m2": 14.2}, "ground_state": {"method": "r²SCAN", "program": "dft", "energy_above_hull_meV_per_atom": 11, "magnetic_order": "none"}, "notes_on_the_results": {"notes": ["The plasma frequency is 4.51 eV in the ab plane and 6.83 along c, with a root mean square of 5.39. On their own k-mesh, these sums have 0.46 states per eV and atom at the Fermi level.", "The resistivity times λ is 14.2 × 10⁻¹⁶ Ω m² in the ab plane and 7.10 along c, with a harmonic mean of 10.7."]}, "run_times": {"this_property": ["r²SCAN single point with band energies (12 atoms, 256 k-points, bands at 58 k-points): 22 s on 4 vCPUs (AMD EPYC).", "r²SCAN single point with band energies, 22 runs (12 atoms, 256 k-points): from 12 s (bands at 144 k-points) to 33 s (bands at 320 k-points) on 16 vCPUs (AMD EPYC), summing to 7.7 min.", "BoltzTraP2, band interpolation and Boltzmann transport, 5 runs (12 atoms, 8 bands): from 9 s (58 irreducible k-points) to 53 s (2,480 irreducible k-points) on 4 vCPUs (AMD EPYC), summing to 99 s.", "BoltzTraP2, band interpolation and Boltzmann transport (12 atoms, 8 bands, 6,944 irreducible k-points): 3.0 min on 32 vCPUs (AMD EPYC).", "Together these used 3.8 vCPU-hours."]}}